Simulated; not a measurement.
{"property": "XPS core-level shifts at a defect", "host": "hexagonal La₂O₃", "formula": "La2O3", "space_group": "P-3m1", "defect": "an interstitial H next to an interstitial O", "symbol": "H_i–O_i(+1)", "charge": 1, "series": ["Core-level shifts of the host's atoms around an interstitial guest next to an interstitial O in hexagonal La₂O₃"], "method": "Every value is calculated by DFT, and not measured, in the plane-wave PAW program VASP 6.6.1. The cell has 120 sites, on a lattice from r²SCAN in our DFT code, with one mean-value k-point, a cutoff of 410 eV and the PAW files H, La and O. The start is the lowest state of this charge in an earlier search of many sites, shapes and spins, in r²SCAN and HSE06. Its relaxation is in the meta-GGA r²SCAN, as a closed shell. That state's bonds, charges and core levels are used to choose at most three atoms, within 5.5 Å of the defect. On that structure, r²SCAN, the screened hybrid HSE06 and the GGA PBEsol give each one's binding energy as the difference of two total energies (ΔSCF), without and with a whole core hole. Its electron leaves the cell, the valence electrons relax, and the atoms and the other core electrons are held. The hole has no spin, and there is no spin–orbit coupling. Such an energy holds a constant of the PAW file, so only its shift is given, from a reference in the same supercell. Our own code aligns each cell with the perfect one by its far atoms' core levels, and takes out the potential of a charged defect's images, as Kumagai and Oba's point charges (Phys. Rev. B 89, 195205) in the crystal's calculated static permittivity. Bader charges are from critic2, with the smooth valence density summed in the whole density's basins, so they can differ from all-electron ones. The warm-ups start from neutral atoms' density, which in a charged cell draws a harmless warning from VASP's mixer (BRMIX).", "definitions": "A positive shift is to a higher binding energy. It's that between two peaks of one sample, with one Fermi level, in the limit of few defects. A defect that moves the Fermi level also moves all the peaks together, which isn't counted. A charged defect's own potential is counted, with no screening by free carriers or by a nearby defect of the other sign. The initial-state part is from the Kohn–Sham core level in the ground state, and the screening part is the rest, which is negative where the electrons screen the hole better than at the reference. The final state is the one that an SCF with a closed shell reached, and there are no satellites, widths or intensities. Few atoms lie beside a dilute defect, so a shift doesn't show that its peak could be seen. A small v is a vacancy.", "lab_check": "This method missed its lab check, whose mark was a mean miss of 25%. On 36 shifts of a host's atom with one or two known bonds changed, r²SCAN's mean miss was 0.63 eV, or 56% of the measured shifts' mean size (59% in HSE06 and 52% in PBEsol). Of the 34 that were measured at 0.3 eV or more, it gave 33 the right sign and 1 almost no shift, but it gave the smaller shift of Si–H in silicon the wrong sign. All are lines of O, C, Si, Ge or As, so no metal's line was checked, and none was measured at a lone defect in a bulk crystal. They are of the same bond at a surface, at an interface or in a film, where its strain, screening and charge differ. Our shift was too large in 13 of the 14 where our defect was charged (mostly O–H), and too small in 15 of the 22 where it was neutral. On 6 shifts between two forms of a guest, mostly in heavily doped or implanted samples, r²SCAN's mean miss was 2.55 eV (89%), with every sign right. Most of that miss is from two shifts in SiO₂ between forms of opposite charge, which it made about 2.5 times too large.", "known_error": "In our tests in r²SCAN, a cell about twice as large moved 35 shifts at 16 charged defects by a mean 0.02 eV (1.5% of their mean size) and at most 0.08, and 12 shifts at 6 neutral ones by a mean 0.04 eV (6%) and at most 0.15, at a deep defect in silicon. A cutoff of 600 eV with harder PAW files for the light elements moved 20 shifts by a mean 0.01 eV (0.7%). Like atoms' core levels in the perfect cells differ by up to 0.04 eV, and mostly by under 0.01, so a shift of under 0.1 eV means little. Searching 61 defects again, with three times the random moves, found a lower state at 7 of their 183 stable charges (4%).", "notes": ["H has no core level."], "lines": [{"line": "O 1s", "atom": "O3", "which": "an O that is bonded to H, and is on or near a site of its own, 1.0 Å from the nearest part of the defect", "neighbours_in_r²SCAN": "1 H at 0.98 Å, 6 La at 2.74 to 2.99 Å and 1 O at 3.40 Å", "Bader_charge_in_r²SCAN_e": -1.38, "against": "the line of O on the same kind of site in the perfect crystal", "shift_eV": {"r²SCAN": 2.96, "HSE06": 3.0, "PBEsol": 2.67}, "shift_from_the_mean_line_of_all_its_sites_eV": {"r²SCAN": 2.7, "HSE06": 2.74, "PBEsol": 2.41}, "agreement_between_methods": "The three methods agree on the sign. They span 0.33 eV, or 11% of their mean size.", "parts_in_r²SCAN_eV": {"initial_state": 1.95, "screening": 1.01}, "alignment_and_images_included_in_r²SCAN_eV": 0.19, "reference_sites_in_r²SCAN": [{"is_this_atom's": true, "share": 0.33, "neighbours": "6 La at 2.73 Å", "Bader_charge_e": -1.44, "shift_from_the_mean_eV": -0.26}, {"share": 0.67, "neighbours": "4 La at 2.37 to 2.45 Å", "Bader_charge_e": -1.36, "shift_from_the_mean_eV": 0.13}]}, {"line": "O 1s", "atom": "O4", "which": "of the O at and around the defect, the one with the largest initial-state shift, which is bonded to the defect's own O", "neighbours_in_r²SCAN": "1 O at 1.47 Å and 4 La at 2.46 to 3.13 Å", "Bader_charge_in_r²SCAN_e": -0.77, "against": "the line of O on the same kind of site in the perfect crystal", "shift_eV": {"r²SCAN": 3.06, "HSE06": 3.17, "PBEsol": 2.91}, "shift_from_the_mean_line_of_all_its_sites_eV": {"r²SCAN": 2.79, "HSE06": 2.91, "PBEsol": 2.65}, "agreement_between_methods": "The three methods agree on the sign. They span 0.26 eV, or 9% of their mean size.", "parts_in_r²SCAN_eV": {"initial_state": 2.54, "screening": 0.52}, "alignment_and_images_included_in_r²SCAN_eV": 0.18, "reference_sites_in_r²SCAN": [{"is_this_atom's": true, "share": 0.33, "neighbours": "6 La at 2.73 Å", "Bader_charge_e": -1.44, "shift_from_the_mean_eV": -0.26}, {"share": 0.67, "neighbours": "4 La at 2.37 to 2.45 Å", "Bader_charge_e": -1.36, "shift_from_the_mean_eV": 0.13}]}], "structure_in_r²SCAN": {"shape": "One H lies between the sites, with 1 O at 0.98 Å. One O lies 0.77 Å from a 6-fold site of O, with 1 O at 1.47 Å and 4 La at 2.45 to 3.21 Å. Those two atoms are 2.83 Å apart. The site of O that holds O and O is of kind 1 of 2, which has 6 La at 2.73 Å in the perfect crystal.", "largest_force_eV_per_Å": 0.03, "triplet_above_the_closed_shell_at_this_structure_and_k_point_eV": 4.3, "nearest_and_most_shifted_atoms": {"columns": "atom, x, y and z (Å from the defect's middle), Bader charge (e), and initial-state shift (eV; La 3d and O 1s) from its own site in the perfect crystal, or for one of the defect's own atoms from its reference", "rows": ["O1 1.408 -0.020 -0.158 -0.76 +2.49", "H2 -1.408 0.020 0.158 +0.57 –", "O3 -1.954 -0.307 -0.583 -1.38 +1.95", "O4 2.533 -0.585 -0.908 -0.77 +2.54", "O5 -0.218 0.762 1.594 -1.35 +0.18", "La6 -2.005 2.197 1.046 +2.06 +0.02", "La7 0.087 -1.628 1.125 +2.07 -0.05", "La8 1.918 2.065 1.031 +2.10 +0.15", "La9 0.058 0.889 -2.139 +2.10 +0.15", "O10 -3.876 0.849 1.610 -1.37 +0.15", "O11 -1.976 -2.560 1.662 -1.36 +0.20", "La12 -3.958 -1.447 1.003 +2.09 +0.16", "O13 3.901 0.863 1.608 -1.37 +0.11", "O14 0.068 -1.414 -2.714 -1.37 +0.14", "La15 4.041 -1.434 1.005 +2.10 +0.09", "O16 2.088 -2.590 1.684 -1.36 +0.23", "O17 0.065 -1.485 3.487 -1.36 +0.21", "O18 1.904 1.981 3.410 -1.37 +0.21", "La19 -0.059 0.827 4.053 +2.09 +0.23", "O20 -1.935 4.383 1.686 -1.35 +0.21"]}, "primitive_cell_Å": ["3.9352 0.0000 0.0000", "-1.9676 3.4080 0.0000", "0.0000 0.0000 6.1270"], "supercell_matrix": [[2, 4, 0], [2, -2, 0], [-1, -2, -2]], "nearest_image_Å": 13.6}, "run_times": ["r²SCAN relaxation in VASP, with core levels and a triplet's single point (122 atoms): 2,113 s on 16 vCPUs (Intel Xeon).", "r²SCAN relaxation of the perfect cell in VASP, with core levels (120 atoms): 1,021 s on 16 vCPUs (AMD EPYC).", "r²SCAN single point in VASP, and its Bader charges in critic2, 2 runs (120 to 122 atoms): 481 to 586 s each on 16 vCPUs (AMD EPYC).", "r²SCAN single points without a core hole and with each, in VASP, from a semilocal warm-up, 2 runs (120 to 122 atoms): 2,306 to 2,483 s each on 16 vCPUs (AMD EPYC).", "HSE06 single point without a core hole, in VASP, from a semilocal warm-up, 2 runs (120 to 122 atoms): 1,028 to 1,659 s each on 16 vCPUs (Intel Xeon).", "HSE06 single point with a core hole, in VASP, from a semilocal warm-up, 4 runs (120 to 122 atoms): 1,027 to 1,683 s each on 16 vCPUs (AMD EPYC, Intel Xeon).", "PBEsol single points without a core hole and with each, in VASP, from a semilocal warm-up, 2 runs (120 to 122 atoms): 701 to 1,007 s each on 16 vCPUs (AMD EPYC).", "PBEsol single point without a core hole, in VASP, from a semilocal warm-up (120 atoms): 292 s on 16 vCPUs (AMD EPYC)."]}